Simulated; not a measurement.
{"formula": "SnV2Cl6", "space_group": "C2/m", "property": "band gap", "method": {"name": "HSE06, without phonons or spin–orbit coupling, but for the values that name the coupling", "program": "dft", "known_error": "In our tests on 44 magnetic insulators of 3d metals, HSE06 missed the measured gap, mostly an edge of absorption, by 0.7 eV on average, and was usually too wide."}, "notes": ["HSE06's band edges were sought on its k-mesh, at points where the ground state's bands lie at or near their edges, and where its own levels pointed to a narrower gap. So a place that symmetry doesn't fix is usually taken from those bands, and is only rough.", "Excitations within a partly filled d shell can absorb light far below this gap.", "That is with the moments along c, and is only an estimate, since a magnet's band edges may be other states in the two methods.", "Coordinates of k are in the reciprocal axes of the conventional cell.", "The remaining notes are on the crystal's structure and ground state.", "r²SCAN+U+rVV10 can choose the wrong magnetic order, or give one to a crystal that really has none."], "values": {"band_gap_eV": 2.93, "gap_type": "indirect", "valence_top_at": "zone-boundary point k = (1, 0, −0.5)", "conduction_bottom_at": "near k = (0.05, 0.43, 0.06)", "least_direct_gap_eV": 3.1, "least_direct_gap_at": "near k = (0.02, 0.42, 0.49)", "band_gap_with_spin_orbit_eV": 2.89, "sizes_of_the_largest_moments_within_atomic_spheres_μB": {"V": 2.5}}, "structure": {"cell": {"a": 13.605, "b": 3.743, "c": 8.847, "beta": 101.32}, "sites": [["Sn", "2a", 0, 0, 0], ["V", "4i", 0.3249, 0, 0.6538], ["Cl", "4i", 0.0489, 0, 0.3283], ["Cl", "4i", 0.3015, 0, 0.367], ["Cl", "4i", 0.3429, 0, 0.9402]], "relaxed_in": "r²SCAN+U+rVV10 (U = 1 eV on V)", "starting_structure": "a calculated one from the Alexandria database"}, "ground_state": {"method": "r²SCAN+U+rVV10", "program": "dft", "energy_above_hull_meV_per_atom": 61, "band_gap_eV": 2.25, "band_gap_with_spin_orbit_eV": 2.22, "magnetic_order": "antiferromagnetic"}, "notes_on_the_results": {"notes": ["The gap with spin–orbit coupling is HSE06's, less the 0.04 eV that the coupling takes from the gap in r²SCAN+U+rVV10 on this structure."]}, "run_times": {"this_property": ["HSE06 single point with band energies (9 atoms, 36 k-points, bands at 5 k-points, spin-polarised): 39 s on 16 vCPUs (Intel Xeon)."]}}